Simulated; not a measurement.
{"formula": "Rb2PbSnCl6", "space_group": "P2_1/c", "property": "Bader charges", "method": {"name": "r²SCAN+rVV10, with Bader's analysis of the density", "program": "our DFT code", "known_error": "In our tests on over 100 crystals, our DFT code's and VASP's mean charges of an element differed by 0.01 e in the median, and by about 0.3 e at most, in perchlorates, where our DFT code's match a calculation with all the electrons."}, "notes": ["A Bader charge is not an oxidation state: in a salt it's usually smaller, and in an alloy it also counts how the atoms share the space.", "Our own script averages the atoms' charges, and gives any maximum of the density on a bond between two like atoms of a non-metal or metalloid to those atoms.", "The values leave out spin–orbit coupling.", "The remaining notes are on the crystal's structure and ground state.", "Without spin–orbit coupling, the gap in r²SCAN+rVV10 of a halide of Tl or Pb is typically about 10% too narrow.", "With spin–orbit coupling a gap in r²SCAN+rVV10 is usually too narrow, so it needn't be nearer the real one than the gap without."], "structure": {"cell": {"a": 7.365, "b": 7.983, "c": 13.099, "beta": 124.07}, "sites": [["Rb", "4e", 0.28, 0.0811, 0.7503], ["Pb", "2a", 0, 0, 0], ["Sn", "2d", 0.5, 0, 0.5], ["Cl", "4e", 0.1502, 0.0271, 0.2529], ["Cl", "4e", 0.2393, 0.6923, 0.0512], ["Cl", "4e", 0.3691, 0.1971, 0.0519]], "relaxed_in": "r²SCAN+rVV10", "starting_structure": "a calculated one from the Alexandria database"}, "values": {"mean_charges_e": {"Rb": 0.87, "Pb": 1.31, "Sn": 1.35, "Cl": -0.74}, "mean_basin_volumes_Å3": {"Rb": 28.6, "Pb": 23.8, "Sn": 21.7, "Cl": 35.4}}, "ground_state": {"method": "r²SCAN+rVV10", "program": "our DFT code", "energy_above_hull_meV_per_atom": 32, "magnetic_order": "none"}, "run_times": {"this_property": ["Our DFT code, r²SCAN+rVV10 single point with Bader charges (20 atoms, 72 k-points): 19 s on 16 vCPUs (Intel Xeon)."]}}